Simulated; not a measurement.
{"formula": "AgCd2InS4", "space_group": "Cm", "property": "surface energy and band edges", "of": {"face": "(1 0 0)", "terminations": ["half a plane of S, with S at 0.21 Å and In at 0.86 Å beneath it as cut", "half a plane of S, with Cd at 2.38 Å beneath it as cut"]}, "method": {"name": "r²SCAN+rVV10 on a slab", "program": "dft"}, "notes": ["The cut leaves half of one plane on each side, and a face that ends in a whole plane can have very different values.", "The cut breaks 5.1 Cd–S (2.51 to 2.59 Å), 3.4 Ag–S (2.52 Å) and 1.7 In–S (2.42 Å) bonds per nm², for the two new faces together.", "The slab's two sides differ, so its energy and stress are their means, and any pair of numbers is in the order of the terminations.", "The slab is bare and stoichiometric. A learned potential (PET-OMat) chose its cut.", "The remaining notes are on the crystal's structure and ground state.", "r²SCAN+rVV10 puts Cu's and Ag's filled d levels too high, so such a compound's gap is typically 0.6 to 1.1 eV too narrow, and can close."], "caution": "Some of these results are doubtful; see the notes after them.", "values": {"mean_surface_energy_J_per_m2": null, "ionisation_energy_eV": null, "electron_affinity_eV": null}, "structure": {"cell": {"a": 15.053, "b": 4.11, "c": 7.151, "beta": 116.96}, "sites": [["Ag", "2a", 0, 0, 0], ["Cd", "2a", 0.2413, 0, 0.5728], ["Cd", "2a", 0.7507, 0, 0.0965], ["In", "2a", 0.4919, 0, 0.5238], ["S", "2a", 0.1868, 0, 0.1893], ["S", "2a", 0.4279, 0, 0.7795], ["S", "2a", 0.6784, 0, 0.6935], ["S", "2a", 0.9433, 0, 0.2934]], "relaxed_in": "r²SCAN+rVV10", "starting_structure": "a calculated one from the Materials Project", "slab": {"atoms": 48, "thickness_A": 20.1, "surface_cell": {"a": 7.15, "b": 8.22, "gamma": 90.0}}}, "ground_state": {"method": "r²SCAN+rVV10", "program": "dft", "energy_above_hull_meV_per_atom": 27, "magnetic_order": "none"}, "notes_on_the_results": {"notes": ["As cut, the slab seems to have an electric field inside, from a polar cut or from charge that passes between its sides, and it wasn't relaxed. Another termination of this face needn't have one. Such a field tilts a slab's levels, and makes its energy depend on its thickness. So its figures are unreliable, and none is given as a value."], "on_the_method": {"known_error": "None applies, since it gives no value."}}, "run_times": {"this_property": ["The learned potential PET-OMat, first guess at the structure, which DFT may not use (8 atoms): 9 s on 4 vCPUs (Intel Xeon).", "The learned potential PET-OMat, screening and relaxations of candidate slabs, 5 runs (at most 128 atoms): from 54 s (1 face) to 5.2 min (14 faces) on 16 vCPUs, summing to 10 min.", "r²SCAN+rVV10 single point, 19 runs: from 16 s (16 atoms, 96 k-points) to 3.9 min (64 atoms, 49 k-points, cell with vacuum) on 16 vCPUs, summing to 23 min.", "r²SCAN+rVV10 single point (16 atoms, 16 k-points, cell with vacuum): 18 s on 4 vCPUs (AMD EPYC).", "r²SCAN+rVV10 single point, 2 runs (8 atoms): 29 s (168 k-points) and 40 s (160 k-points) on 4 vCPUs (Intel Xeon).", "r²SCAN+rVV10 single point, 3 runs: from 15 s (16 atoms, 28 k-points, cell with vacuum) to 18 s (16 atoms, 96 k-points) on 16 vCPUs (AMD EPYC), summing to 48 s.", "r²SCAN+rVV10 relaxation in a fixed cell (16 atoms, 18 k-points, cell with vacuum, 5 steps): 61 s on 4 vCPUs (AMD EPYC).", "r²SCAN+rVV10 relaxation in a fixed cell, 3 runs (cell with vacuum): from 28 s (24 atoms, 18 k-points, 5 steps) to 81 s (64 atoms, 8 k-points, 6 steps) on 16 vCPUs (AMD EPYC), summing to 2.8 min.", "r²SCAN+rVV10 single point with band energies, 2 runs (cell with vacuum): 50 s (24 atoms, 28 k-points, bands at 32 k-points) and 2.4 min (64 atoms, 12 k-points, bands at 17 k-points) on 16 vCPUs (AMD EPYC).", "r²SCAN+rVV10 single point with band energies, 2 runs (8 atoms, bands at 1 k-point): 13 s (80 k-points) and 15 s (108 k-points) on 4 vCPUs (AMD EPYC).", "HSE06 single point, 3 runs: from 23 s (8 atoms, 80 k-points) to 3.3 min (40 atoms, 6 k-points, cell with vacuum) on 16 vCPUs (AMD EPYC), summing to 4.5 min.", "Together these used 12 vCPU-hours.", "These runs were for 7 cuts of its faces together."]}}